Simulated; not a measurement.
{"formula": "Y(SH)2Cl", "space_group": "P2_1/m", "property": "relaxed structure and formation energy", "method": {"name": "r²SCAN+rVV10", "program": "dft", "known_error": "On layered crystals in our tests, it missed measured formation enthalpies by 0.08 eV per atom and volumes by 1.9% on average. Its competing phases and elements may have used any of our builds. Put on one zero, their energies agreed within 0.13 meV per atom in nine of ten, but about one magnetic run in fifty ended in another state."}, "notes": ["A learned potential took the relaxation's first steps, and DFT finished it. No distortion of lower symmetry was looked for, except any that an order of spins or orbitals brings, so the crystal may be unstable against one.", "The hull is built from a list of measured and predicted phases of these elements, in the same method. Most of those were relaxed by a learned potential and then loosely by DFT, which in a few left the potential's cell as it was.", "In our tests the cohesive energies of 22 transition metals missed by 0.4 eV per atom on average, and a compound carries its elements' errors in proportion.", "The formation energy leaves out zero-point energy, which matters with so much hydrogen.", "A label such as H1 counts that element's sites, in the structure's order.", "Our list of phases has no other structure of this formula, so none was compared.", "The gap in r²SCAN+rVV10 is typically 20 to 30% too narrow, by our tests."], "values": {"formation_energy_eV_per_atom": -1.357, "energy_above_hull_meV_per_atom": 10, "cohesive_energy_eV_per_atom": 4.1, "band_gap_eV": 2.58, "gap_is_direct": true, "least_direct_gap_eV": 2.58, "density_g_per_cm3": 2.88, "volume_Å3_per_atom": 18.31, "magnetic_order": "none", "dimensions_of_bonding": 2, "is_polar": false, "nearest_neighbours_Å": {"H–S": 1.35, "H–Cl": 2.69, "Y–Cl": 2.77}, "neighbours": {"Y": "2 Cl at 2.77 Å and 6 S at 2.79 to 2.92 Å", "H1": "1 S at 1.35 Å, facing 1 Cl at 2.69 Å (S–H···Cl 175°)", "H2": "1 S at 1.35 Å, facing 2 Cl at 2.79 Å (S–H···Cl 136°)", "S1": "1 H at 1.35 Å and 3 Y (2 at 2.79 and 1 at 2.92 Å)", "S2": "1 H at 1.35 Å and 3 Y (2 at 2.84 and 1 at 2.91 Å)", "Cl": "1 H at 2.69 Å (bonded to another atom) and 2 Y at 2.77 Å (Y–Cl–Y 89°)"}, "shortest_distances_of_other_pairs_Å": {"Y–Y": 3.87}, "lowest_mixture_of_other_formulas": [{"formula": "H2S", "space_group": "Pbcm", "share_of_atoms": 0.5, "formation_energy_eV_per_atom": -0.175, "structure_is_from": "the Materials Project"}, {"formula": "YSCl", "space_group": "P2_1/c", "share_of_atoms": 0.5, "formation_energy_eV_per_atom": -2.559, "structure_is_by_analogy": true}], "energy_above_that_mixture_meV_per_atom": 10}, "structure": {"cell": {"a": 7.347, "b": 3.87, "c": 7.928, "beta": 102.98}, "sites": [["Y", "2e", 0.1304, 0.25, 0.2734], ["H", "2e", 0.2758, 0.25, 0.8475], ["H", "2e", 0.6486, 0.25, 0.3737], ["S", "2e", 0.1151, 0.25, 0.902], ["S", "2e", 0.8294, 0.25, 0.4577], ["Cl", "2e", 0.6138, 0.25, 0.7694]], "relaxed_in": "r²SCAN+rVV10", "before_relaxation": {"source": "a calculated one, made by putting other elements into a structure from the Materials Project or the Crystallography Open Database and relaxing it with the learned potential PET-OMat", "space_group": "P2_1/m", "cell": {"a": 7.861, "b": 3.893, "c": 8.07, "beta": 105.03}, "sites": [["Y", "2e", 0.1251, 0.25, 0.2783], ["H", "2e", 0.2566, 0.25, 0.8537], ["H", "2e", 0.6653, 0.25, 0.3684], ["S", "2e", 0.1058, 0.25, 0.9041], ["S", "2e", 0.8379, 0.25, 0.4538], ["Cl", "2e", 0.6373, 0.25, 0.7575]]}}, "notes_on_the_results": {"notes": ["Through its 6 S and 2 Cl, Y shares faces with 2 Y, and edges with 4 Y.", "The strongest bonds, judged by their lengths, form layers, and the shortest contact between those is H–Cl at 2.69 Å. Between atoms other than H it is S–Cl at 3.87 Å.", "The formation energy is relative to hcp Y (ferromagnetic in r²SCAN+rVV10, unlike the real metal; the moments lower that metal by about 40 meV per Y atom), H₂ molecules, orthorhombic S₈ and Cl₂ molecules.", "No moments survive from a start with parallel spins.", "The band gap is direct, at Γ."]}, "run_times": {"relaxation_and_ground_state": ["The learned potential PET-MAD, first guess at the structure, which DFT may not use (12 atoms): 10 s on 4 vCPUs (AMD EPYC).", "r²SCAN+rVV10 single point (12 atoms, 36 k-points, spin-polarised): 9 s on 4 vCPUs (Intel Xeon 6975P-C).", "r²SCAN+rVV10 relaxation, 2 runs (12 atoms): 10 s (180 k-points, 2 steps) and 30 s (36 k-points, 11 steps) on 4 vCPUs.", "r²SCAN+rVV10 single point with band energies (12 atoms, 36 k-points, bands at 113 k-points): 6 s on 16 vCPUs (AMD EPYC).", "r²SCAN+rVV10 single point with band energies (12 atoms, 36 k-points, bands at 5 k-points): 7 s on 4 vCPUs (Intel Xeon 6975P-C).", "Together these used 6.0 vCPU-minutes."]}}